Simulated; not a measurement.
{"formula": "MgCoPd6", "space_group": "P4/mmm", "property": "magnetic moments under pressure", "method": {"name": "r²SCAN, from cells of slightly less and more volume with the shape and atoms relaxed, at 0 K", "program": "dft", "known_error": "In our tests of r²SCAN on three strongly magnetic metals, the net moment's fall with pressure was within 12% of the measured one in two of them, but three times too small in YFe₂, and in 29 crystals whose d ln m/d ln V was 1 or more, another meta-GGA found no magnetic order in half, and typically differed by a factor of two in the rest."}, "notes": ["The remaining notes are on the crystal's structure and ground state.", "r²SCAN puts the magnetic metals Cr, Fe and Co too low in energy beside many of their compounds, so one that has been made can seem unstable, most of all where that element is among its competing phases.", "r²SCAN can give a metal moments that are too large, or that the real one lacks, and can choose the wrong order."], "structure": {"cell": {"a": 3.865, "c": 7.87}, "sites": [["Mg", "1a", 0, 0, 0], ["Co", "1b", 0, 0, 0.5], ["Pd", "1c", 0.5, 0.5, 0], ["Pd", "1d", 0.5, 0.5, 0.5], ["Pd", "4i", 0, 0.5, 0.2573]], "relaxed_in": "r²SCAN", "starting_structure": "a calculated one from the Alexandria database"}, "values": {"log_moment_slope_with_log_volume": 0.36, "hydrostatic_bulk_modulus_GPa": 154}, "ground_state": {"method": "r²SCAN", "program": "dft", "energy_above_hull_meV_per_atom": 33, "magnetic_order": "ferromagnetic"}, "notes_on_the_results": {"notes": ["With 2% less and more volume (steps of 0.02 in ln V), and the shape and atoms relaxed, in the same magnetic order, the pressure changes by +3.25 and −2.92 GPa, which is a bulk modulus of 154 GPa. Each 1% of volume changes a by 0.32% and c by 0.36%.", "The integral of the spin density's size, which is 0.50 μB per atom, changes by −0.80% when squeezed and by +0.66% when stretched, so d ln m/d ln V is 0.36. The net moment changes by −0.050 and +0.047 μB per formula unit."]}, "run_times": {"this_property": ["r²SCAN relaxation in a fixed cell, 7 runs (8 atoms, 810 k-points, spin-polarised): from 20 s (2 steps) to 54 s (3 steps) on 16 vCPUs (Intel Xeon), summing to 3.5 min."]}}